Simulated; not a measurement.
{"formula": "Ag2Au7Ga2", "space_group": "Immm", "property": "Mössbauer parameters", "of": {"nucleus": "197Au"}, "method": {"name": "r²SCAN", "program": "dft", "known_error": "Those of linear gold(I) were 11 to 38% too small, and those of square-planar gold(III) up to 1.9 mm/s off, most of all where the measured one is near zero."}, "notes": ["Spin–orbit coupling is left out, which can move the gradients at and beside Au. In our tests it moved some heavy elements' by next to nothing, and Bi's in Bi₂Se₃ by over half."], "caution": "Some of these results are doubtful; see the notes after them.", "structure": {"cell": {"a": 3.566, "b": 8.768, "c": 12.442}, "sites": [["Ag", "4i", 0, 0, 0.1953], ["Au", "2b", 0, 0.5, 0.5], ["Au", "4j", 0.5, 0, 0.3838], ["Au", "8l", 0, 0.2519, 0.3422], ["Ga", "4g", 0, 0.2444, 0]], "relaxed_in": "r²SCAN", "starting_structure": "a calculated one from the Alexandria database"}, "values": {"sites": {"Au1": {"isomer_shift_mm_per_s": null, "quadrupole_splitting_mm_per_s": 1.67, "Vzz_1e21_V_per_m2": 15.6, "asymmetry": 0.18, "Vzz_axis": "along a"}, "Au2": {"isomer_shift_mm_per_s": null, "quadrupole_splitting_mm_per_s": -0.48, "Vzz_1e21_V_per_m2": -4.49, "asymmetry": 0.3, "Vzz_axis": "along b"}, "Au3": {"isomer_shift_mm_per_s": null, "quadrupole_splitting_mm_per_s": -0.82, "Vzz_1e21_V_per_m2": -7.75, "asymmetry": 0.1, "Vzz_axis": "along its bonds to Ag and Au"}}}, "ground_state": {"method": "r²SCAN", "program": "dft", "energy_above_hull_meV_per_atom": 21, "magnetic_order": "none"}, "notes_on_the_results": {"notes": ["The parameters are for atoms at rest. Velocities are for the γ ray of 77.3 keV. The splitting has the sign of eQVzz, for the ground level's tabulated quadrupole moment Q of +547 mb (Stone, IAEA, INDC(NDS)-0833, 2021). A site's number counts its element's sites in the structure's order.", "At Au1 the isomer shift comes out as +1.05 mm/s.", "At Au2 the isomer shift comes out as +0.75 mm/s.", "At Au2, a coarser mesh of k-points changes the quadrupole splitting by 0.03 mm/s.", "At Au3 the isomer shift comes out as +1.43 mm/s.", "By Löwdin's projections in the DFT code, Au1's d orbitals hold 9.69 electrons, and dxy + dx²−y² − (dxz + dyz)/2 − dz² is +0.01, with z along the axis of Vzz; Au2's d orbitals hold 9.73 electrons, and dxy + dx²−y² − (dxz + dyz)/2 − dz² is +0.08, with z along the axis of Vzz; Au3's d orbitals hold 9.71 electrons, and dxy + dx²−y² − (dxz + dyz)/2 − dz² is −0.02, with z along the axis of Vzz. These counts move charge from anions to cations, so they compare only between sites with like neighbours, and to about 0.03 electron. A positive imbalance makes Vzz more positive, but uneven p orbitals, which aren't counted, often outweigh it.", "The isomer shift is against a source in Pt, from the density at the nucleus by a straight line that is fitted to the measured shifts of 12 sites. It misses those by nearly a fifth of their range, so the shift isn't given as a value."]}, "run_times": {"this_property": ["r²SCAN single point with electric field gradients (11 atoms, 1,080 k-points): 2.0 min on 4 vCPUs (Intel Xeon).", "r²SCAN single point with electric field gradients on a coarser k-mesh as a check (11 atoms, 432 k-points): 60 s on 4 vCPUs (Intel Xeon).", "r²SCAN single point (11 atoms, 432 k-points): 49 s on 4 vCPUs (AMD EPYC).", "Together these used 15 vCPU-minutes."]}}